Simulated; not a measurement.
{"formula": "CsLuS2", "space_group": "R-3m", "property": "electric field gradients and quadrupole couplings", "method": {"name": "r²SCAN+rVV10", "program": "dft", "known_error": "In our tests on 74 crystals, 83 quadrupole couplings of various elements lay typically 10% from the measured ones, and within 25% four times in five, though small ones can be far off."}, "notes": ["The gradients are for atoms at rest. Vzz is the tensor's principal value of largest size. A coupling is the size of eQVzz/h, for the isotope's tabulated quadrupole moment Q (Stone, IAEA, INDC(NDS)-0833, 2021).", "Spin–orbit coupling is left out, which can move the gradients at and beside Lu. In our tests it moved some heavy elements' by next to nothing, and Bi's in Bi₂Se₃ by over half.", "The remaining notes are on the crystal's structure and ground state.", "The gap in r²SCAN+rVV10 is typically 20 to 30% too narrow, by our tests."], "structure": {"cell": {"a": 3.97, "c": 23.994}, "sites": [["Cs", "3a", 0, 0, 0], ["Lu", "3b", 0, 0, 0.5], ["S", "6c", 0, 0, 0.2267]], "relaxed_in": "r²SCAN+rVV10", "starting_structure": "a calculated one from the Materials Project"}, "values": {"sites": {"Cs": {"Vzz_1e21_V_per_m2": -19.6, "asymmetry": 0.0, "isotope": "133Cs", "quadrupole_coupling_size_MHz": 1.62, "highest_NQR_line_MHz": 0.348}, "Lu": {"Vzz_1e21_V_per_m2": 4.74, "asymmetry": 0.0, "isotope": "175Lu", "quadrupole_coupling_size_MHz": 400, "highest_NQR_line_MHz": 85.7}, "S": {"Vzz_1e21_V_per_m2": -0.51, "asymmetry": 0.0, "Vzz_axis": "along c", "isotope": "33S", "quadrupole_coupling_size_MHz": 0.856, "highest_NQR_line_MHz": 0.428}}}, "ground_state": {"method": "r²SCAN+rVV10", "program": "dft", "energy_above_hull_meV_per_atom": 0, "magnetic_order": "none"}, "notes_on_the_results": {"notes": ["By Löwdin's projections, S's p orbital along the axis of Vzz holds 1.58 electrons, and the two across it 1.60 each on average. These counts move charge from anions to cations, so they compare only between sites with like neighbours, and to about 0.03 electron. In our tests an imbalance of under 0.2 electron followed the gradient poorly."]}, "run_times": {"this_property": ["r²SCAN+rVV10 single point with electric field gradients (4 atoms, 432 k-points): 8 s on 4 vCPUs (AMD EPYC).", "r²SCAN+rVV10 single point (4 atoms, 432 k-points): 10 s on 4 vCPUs (AMD EPYC).", "Together these used 72 vCPU-seconds."]}}